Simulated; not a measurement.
{"formula": "CoAl6", "space_group": "Cmcm", "property": "surface energy and work function", "of": {"face": "(0 0 1)", "termination": "half a plane of Al, with Al at 0.87 Å beneath it as cut"}, "method": {"name": "r²SCAN on a slab", "program": "dft", "known_error": "In our r²SCAN tests, work functions were 0.2 eV too low on average and up to 0.7 (37 faces of 16 crystals), and five elements' mean surface energies within 21% of measurement; compounds' are untested."}, "notes": ["The slab has no spin, so any moment that Co would take up at the face is left out.", "The surface stress is rough: in our test on one face of a metal, it went from 0.8 to 1.9 N/m with the mesh and the thickness.", "The cut leaves half of one plane on each side, and a face that ends in a whole plane can have very different values.", "The cut breaks 38.1 Al–Al (2.55 to 2.87 Å) and 8.5 Co–Al (2.56 Å) bonds per nm², for the two new faces together.", "The slab is bare and stoichiometric. A learned potential (PET-OMat) chose its cut and starting positions, from which r²SCAN relaxed it. A reconstruction may have been missed, and no other thickness was tried.", "The remaining notes are on the crystal's structure and ground state.", "r²SCAN puts the magnetic metals Cr, Fe and Co too low in energy beside many of their compounds, so one that has been made can seem unstable, most of all where that element is among its competing phases."], "values": {"surface_energy_J_per_m2": 1.17, "work_function_eV": 4.45, "tensile_surface_stress_averaged_over_directions_N_per_m": 3.2, "outer_atoms_move_out_from_slab_middle_A": {"Al": -0.01}}, "structure": {"cell": {"a": 7.394, "b": 6.383, "c": 8.694}, "sites": [["Co", "4c", 0, 0.0365, 0.25], ["Al", "8e", 0.1792, 0, 0], ["Al", "8f", 0, 0.3538, 0.0997], ["Al", "8g", 0.1814, 0.7055, 0.25]], "relaxed_in": "r²SCAN", "starting_structure": "a calculated one from the Alexandria database", "slab": {"atoms": 56, "thickness_A": 17.4, "surface_cell": {"a": 6.38, "b": 7.39, "gamma": 90.0}}}, "ground_state": {"method": "r²SCAN", "program": "dft", "energy_above_hull_meV_per_atom": 59, "magnetic_order": "none"}, "notes_on_the_results": {"notes": ["Another cut of this face gives 1.13 J/m², as the mean of its two sides."]}, "run_times": {"this_property": ["The learned potential PET-OMat, first guess at the structure, which DFT may not use (14 atoms): 10 s on 4 vCPUs (Intel Xeon).", "The learned potential PET-OMat, screening and relaxations of candidate slabs, 3 runs (at most 112 atoms): from 69 s (1 face) to 3.8 min (12 faces) on 16 vCPUs, summing to 6.8 min.", "r²SCAN relaxation in a fixed cell (42 atoms, 32 k-points, cell with vacuum, 5 steps): 4 s on one H100 GPU.", "r²SCAN single point, 3 runs: from 13 s (14 atoms, 1,176 k-points) to 41 s (42 atoms, 72 k-points, cell with vacuum) on 16 vCPUs (AMD EPYC), summing to 74 s.", "r²SCAN relaxation in a fixed cell, 3 runs (cell with vacuum): from 26 s (28 atoms, 64 k-points, 4 steps) to 33 s (56 atoms, 30 k-points, 5 steps) on 16 vCPUs (AMD EPYC), summing to 90 s.", "r²SCAN single point, 5 runs: from 13 s (14 atoms, 1,152 k-points) to 44 s (56 atoms, 72 k-points, cell with vacuum) on 16 vCPUs (AMD EPYC), summing to 2.6 min.", "Together these used 3.3 vCPU-hours and 4 s of an H100.", "These runs were for 4 cuts of its faces together."]}}